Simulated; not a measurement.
{"formula": "K3GaBi2", "space_group": "Ibam", "property": "Bader charges", "method": {"name": "r²SCAN+rVV10, with Bader's analysis of the density", "program": "our DFT code", "known_error": "In our tests on over 100 crystals, our DFT code's and VASP's mean charges of an element differed by 0.01 e in the median, and by about 0.3 e at most, in perchlorates, where our DFT code's match a calculation with all the electrons."}, "notes": ["A Bader charge is not an oxidation state: in a salt it's usually smaller, and in an alloy it also counts how the atoms share the space.", "Our own script averages the atoms' charges, and gives any maximum of the density on a bond between two like atoms of a non-metal or metalloid to those atoms.", "The values leave out spin–orbit coupling.", "The remaining notes are on the crystal's structure and ground state.", "The ground state's two gaps alone don't show whether spin–orbit coupling has inverted the bands.", "Without spin–orbit coupling, the gap in r²SCAN+rVV10 of a compound of Pb, Bi or Po can be far wider than the real one, as it is in PbTe and Bi₂Te₃.", "With spin–orbit coupling a gap in r²SCAN+rVV10 is usually too narrow, unless the bands are inverted, so it needn't be nearer the real one than the gap without."], "structure": {"cell": {"a": 8.753, "b": 14.612, "c": 7.405}, "sites": [["K", "4a", 0, 0, 0.25], ["K", "8j", 0.1847, 0.3269, 0], ["Ga", "4b", 0.5, 0, 0.25], ["Bi", "8j", 0.1888, 0.5929, 0]], "relaxed_in": "r²SCAN+rVV10", "starting_structure": "a calculated one from the Open Quantum Materials Database"}, "values": {"mean_charges_e": {"K": 0.74, "Ga": 0.16, "Bi": -1.19}, "mean_basin_volumes_Å3": {"K": 27.1, "Ga": 22.1, "Bi": 65.3}}, "ground_state": {"method": "r²SCAN+rVV10", "program": "our DFT code", "energy_above_hull_meV_per_atom": 21, "magnetic_order": "none"}, "run_times": {"this_property": ["Our DFT code, r²SCAN+rVV10 single point with Bader charges (12 atoms, 75 k-points): 46 s on 4 vCPUs (Intel Xeon)."]}}